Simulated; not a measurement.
{"property": "XPS core-level shifts at a defect", "host": "β-Si₃N₄", "formula": "Si3N4", "space_group": "P6_3/m", "defect": "Al on a site of Si", "symbol": "Al_Si(-1)", "charge": -1, "series": ["Core-level shifts of the host's atoms around a guest on a site of Si in β-Si₃N₄"], "method": "Every value is calculated by DFT, and not measured, in the plane-wave PAW program VASP 6.6.1. The cell has 168 sites, on a lattice from r²SCAN in our DFT code, with one mean-value k-point, a cutoff of 410 eV and the PAW files Al_GW, N and Si_GW. The start is the lowest state of this charge in an earlier search of many sites, shapes and spins, in r²SCAN and HSE06. Its relaxation is in the meta-GGA r²SCAN, as a closed shell. That state's bonds, charges and core levels are used to choose at most three atoms, within 5.5 Å of the defect. On that structure, r²SCAN, the screened hybrid HSE06 and the GGA PBEsol give each one's binding energy as the difference of two total energies (ΔSCF), without and with a whole core hole. Its electron leaves the cell, the valence electrons relax, and the atoms and the other core electrons are held. The hole has no spin, and there is no spin–orbit coupling. Such an energy holds a constant of the PAW file, so only its shift is given, from a reference in the same supercell. Our own code aligns each cell with the perfect one by its far atoms' core levels, and takes out the potential of a charged defect's images, as Kumagai and Oba's point charges (Phys. Rev. B 89, 195205) in the crystal's calculated static permittivity. Bader charges are from critic2, with the smooth valence density summed in the whole density's basins, so they can differ from all-electron ones. The warm-ups start from neutral atoms' density, which in a charged cell draws a harmless warning from VASP's mixer (BRMIX).", "definitions": "A positive shift is to a higher binding energy. It's that between two peaks of one sample, with one Fermi level, in the limit of few defects. A defect that moves the Fermi level also moves all the peaks together, which isn't counted. A charged defect's own potential is counted, with no screening by free carriers or by a nearby defect of the other sign. The initial-state part is from the Kohn–Sham core level in the ground state, and the screening part is the rest, which is negative where the electrons screen the hole better than at the reference. The final state is the one that an SCF with a closed shell reached, and there are no satellites, widths or intensities. Few atoms lie beside a dilute defect, so a shift doesn't show that its peak could be seen. A small v is a vacancy.", "lab_check": "This method missed its lab check, whose mark was a mean miss of 25%. On 36 shifts of a host's atom with one or two known bonds changed, r²SCAN's mean miss was 0.63 eV, or 56% of the measured shifts' mean size (59% in HSE06 and 52% in PBEsol). Of the 34 that were measured at 0.3 eV or more, it gave 33 the right sign and 1 almost no shift, but it gave the smaller shift of Si–H in silicon the wrong sign. All are lines of O, C, Si, Ge or As, so no metal's line was checked, and none was measured at a lone defect in a bulk crystal. They are of the same bond at a surface, at an interface or in a film, where its strain, screening and charge differ. Our shift was too large in 13 of the 14 where our defect was charged (mostly O–H), and too small in 15 of the 22 where it was neutral. On 6 shifts between two forms of a guest, mostly in heavily doped or implanted samples, r²SCAN's mean miss was 2.55 eV (89%), with every sign right. Most of that miss is from two shifts in SiO₂ between forms of opposite charge, which it made about 2.5 times too large.", "known_error": "In our tests in r²SCAN, a cell about twice as large moved 35 shifts at 16 charged defects by a mean 0.02 eV (1.5% of their mean size) and at most 0.08, and 12 shifts at 6 neutral ones by a mean 0.04 eV (6%) and at most 0.15, at a deep defect in silicon. A cutoff of 600 eV with harder PAW files for the light elements moved 20 shifts by a mean 0.01 eV (0.7%). Like atoms' core levels in the perfect cells differ by up to 0.04 eV, and mostly by under 0.01, so a shift of under 0.1 eV means little. Searching 61 defects again, with three times the random moves, found a lower state at 7 of their 183 stable charges (4%).", "notes": ["Al's own line isn't given, as this defect is the reference for Al's other forms in this crystal.", "In our tests on a few gas molecules, the frozen core of this PAW file for Si made Si 2p shifts about 10% larger than all-electron ΔSCF's in PySCF with bonds to F or Cl, and about 20% with bonds to O."], "lines": [{"line": "N 1s", "atom": "N4", "which": "the N whose bonds the defect changes most, or one of several such, which is on or near a site of its own, 1.8 Å from the nearest part of the defect", "neighbours_in_r²SCAN": "2 Si at 1.69 Å and 1 Al at 1.83 Å", "Bader_charge_in_r²SCAN_e": -2.32, "against": "the line of N on the same kind of site in the perfect crystal", "shift_eV": {"r²SCAN": -1.38, "HSE06": -1.39, "PBEsol": -1.33}, "shift_from_the_mean_line_of_all_its_sites_eV": {"r²SCAN": -1.28, "HSE06": -1.29, "PBEsol": -1.23}, "agreement_between_methods": "The three methods agree on the sign. They span 0.06 eV, or 4% of their mean size.", "parts_in_r²SCAN_eV": {"initial_state": -1.41, "screening": 0.03}, "alignment_and_images_included_in_r²SCAN_eV": -0.43, "reference_sites_in_r²SCAN": [{"is_this_atom's": true, "share": 0.75, "neighbours": "3 Si at 1.73 to 1.74 Å", "Bader_charge_e": -2.31, "shift_from_the_mean_eV": 0.1}, {"share": 0.25, "neighbours": "3 Si at 1.73 Å", "Bader_charge_e": -2.31, "shift_from_the_mean_eV": -0.3}]}, {"line": "Si 2p", "atom": "Si7", "which": "of the Si at and around the defect, the one with the largest initial-state shift, which is on or near a site of its own, 2.9 Å from the nearest part of the defect", "neighbours_in_r²SCAN": "4 N at 1.69 to 1.75 Å", "Bader_charge_in_r²SCAN_e": 3.09, "against": "the line of Si in the perfect crystal", "shift_eV": {"r²SCAN": -0.73, "HSE06": -0.74, "PBEsol": -0.71}, "agreement_between_methods": "The three methods agree on the sign. They span 0.03 eV, or 4% of their mean size.", "parts_in_r²SCAN_eV": {"initial_state": -0.74, "screening": 0.01}, "alignment_and_images_included_in_r²SCAN_eV": -0.42, "reference_sites_in_r²SCAN": [{"neighbours": "4 N at 1.73 to 1.74 Å", "Bader_charge_e": 3.08}]}], "structure_in_r²SCAN": {"shape": "One Al lies on a 4-fold site of Si, with 4 N at 1.83 Å.", "largest_force_eV_per_Å": 0.02, "triplet_above_the_closed_shell_at_this_structure_and_k_point_eV": 5.33, "nearest_and_most_shifted_atoms": {"columns": "atom, x, y and z (Å from the defect's middle), Bader charge (e), and initial-state shift (eV; N 1s and Si 2p) from its own site in the perfect crystal, or for one of the defect's own atoms from its reference", "rows": ["Al1 0.000 0.000 0.000 +2.42 –", "N2 1.442 -1.120 0.000 -2.31 -1.41", "N3 -1.477 -1.082 0.001 -2.32 -1.38", "N4 -0.031 0.983 -1.545 -2.32 -1.41", "N5 -0.031 0.983 1.546 -2.32 -1.41", "Si6 -0.024 -0.002 2.916 +3.09 -0.74", "Si7 -0.024 -0.002 -2.916 +3.09 -0.74", "Si8 2.965 -0.404 0.000 +3.08 -0.71", "Si9 1.176 -2.783 0.001 +3.08 -0.72", "Si10 -0.223 2.658 -1.472 +3.08 -0.71", "Si11 -0.222 2.659 1.474 +3.08 -0.71", "Si12 -2.231 -1.546 -1.441 +3.09 -0.71", "Si13 -2.231 -1.546 1.443 +3.09 -0.71", "N14 2.775 1.333 0.000 -2.32 -0.45", "N15 -1.050 3.112 0.001 -2.32 -0.49", "N16 1.362 -1.058 2.922 -2.31 -0.46"]}, "primitive_cell_Å": ["0.0000 0.0000 -2.9061", "3.8027 -6.5865 0.0000", "-7.6055 0.0000 0.0000"], "supercell_matrix": [[0, 2, 1], [0, 1, -1], [-4, -1, 0]], "nearest_image_Å": 13.2}, "run_times": ["r²SCAN relaxation in VASP, with core levels and a triplet's single point (168 atoms): 352 s on 16 vCPUs (AMD EPYC).", "r²SCAN relaxation of the perfect cell in VASP, with core levels and Bader charges (168 atoms): 447 s on 16 vCPUs (AMD EPYC).", "r²SCAN single point in VASP, and its Bader charges in critic2, 2 runs (168 atoms): 265 to 274 s each on 16 vCPUs (AMD EPYC).", "r²SCAN single points without a core hole and with each, in VASP, from a semilocal warm-up, 3 runs (168 atoms): 382 to 740 s each on 16 vCPUs (AMD EPYC).", "HSE06 single point without a core hole, in VASP, from a semilocal warm-up, 2 runs (168 atoms): 680 to 684 s each on 16 vCPUs (AMD EPYC, Intel Xeon).", "HSE06 single point with a core hole, in VASP, from a semilocal warm-up, 5 runs (168 atoms): 690 to 873 s each on 16 vCPUs (AMD EPYC, Intel Xeon).", "PBEsol single points without a core hole and with each, in VASP, from a semilocal warm-up, 3 runs (168 atoms): 148 to 309 s each on 16 vCPUs (AMD EPYC, Intel Xeon).", "PBEsol single point without a core hole, in VASP, from a semilocal warm-up (168 atoms): 168 s on 16 vCPUs (AMD EPYC)."]}